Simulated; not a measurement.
{"material": "amorphous Zr₀.₈Ta₀.₂O₂.₁ on Si₃Ge", "family": "amorphous insulators on silicon, germanium and other cubic channels", "design": {"channel": "Si3Ge", "host": "Zr", "guest": "Ta", "share": 0.2, "nitrogen": 0}, "what": "one periodic stack of amorphous Zr₀.₈Ta₀.₂O₂.₁ and Si₃Ge(001), with two interfaces", "formula": "Ta8Zr32Ge24O100Si64", "method": "A stack is periodic, with two abrupt interfaces on Si₃Ge(001), and has no native oxide, interlayer, hydrogen or fixed charge. The insulator has just enough extra anions to take the electrons of the faces' cut bonds. The channel is an unstrained, ordered cell of eight atoms, and not a random alloy. The insulator was melted and quenched between the faces by the learned potential PET-MAD, with every mass set to 25 u, under restraints that keep the channel whole, its back bonds free of anions, the anions apart and the film unpolarised. Then r²SCAN relaxed it for up to about eight steps at one k-point, with the channel's inner planes held, and lined up the two sides by the potentials at their atoms. The insulator's edges are medians over 6 cells of the glass alone, which PET-MAD quenched and r²SCAN relaxed. They are from PBE0 with 1/ε∞ of exact exchange, in one snapshot of PET-MAD's zero-point and 300 K vibrations. The channel's edges are HSE06's at r²SCAN's lattice, with the valence edge raised as spin–orbit coupling raises r²SCAN's. The code is our DFT code, but for the channel's lattice and spin–orbit shift and the glass's ε∞, which are VASP's.", "check_against_measurements": {"summary": "This method failed its check, against internal photoemission from one group on 12 channels and photoemission from seven groups on silicon. Between channels, a change in the insulator's conduction edge over the channel's valence edge was 0.68 eV off (root mean square), where 0.5 was allowed and predicting no change gives 0.70. A change of insulator was 0.69 eV off for electrons, against 0.64, and 0.87 for holes, against 0.92. Without silica, both were about twice as far off as predicting no change. Against internal photoemission, the conduction edges of insulators other than silica lay 0.5 eV too low on silicon, on average, and 0.5 eV too high on germanium. Barriers for holes were 0.7 eV too high on average, and Al₂O₃'s and HfO₂'s on silicon 0.9 to 2.3 eV too high. Nine of the alloy channels weren't compared, SiGe among them. The channel's gap, which the barrier for electrons subtracts, is unchecked, as are the density, the permittivity and the bonds.", "properties": {}}, "caveats": ["The potential feels no long-range field, and it sets where the ions near the interface end up, and so the interface's dipole. Melting eight pairs again in r²SCAN moved their mean barriers by up to 0.7 eV, and the standard errors leave that out.", "A stack has a gap if r²SCAN gives it over 0.3 eV at its one k-point. The others are averaged in, and the mean is unsound if they are the majority.", "By our own rule, a cell is partly crystallised if its cations' strongest Bragg peak is over half a perfect crystal's. Glassy ones have 0.15 to 0.4 of it, and some lie between.", "The hybrid's gaps of these glasses can miss those of real films by about 2 eV either way. Silica's is 9.9 eV against a measured 8.9 (Afanas'ev and Stesmans, 2000)."], "against_photoemission": "This very pair wasn't compared. In the check's ZrO₂ on Si, the insulator's conduction edge over the channel's valence edge is 0.57 eV below the median of 3 series of measurements (whose values span 1.0 eV), and the barrier for holes is 0.30 eV above the median of 3 series of measurements (whose values span 0.6 eV). This design may miss by another amount.", "this_stack": {"electron_barrier_ev": null, "hole_barrier_ev": null, "r2scan_gap_at_one_k_point_ev": 1.084}, "mean_of_all_stacks": {"electron_barrier_ev": null, "hole_barrier_ev": null, "percent_with_a_gap": 100.0}, "partly_crystallised": false, "strongest_bragg_peak_of_the_cations": 0.22, "mean_atom_of_the_channel_faces": {"bonds_to_insulator_anions": 2.0, "bonds_to_insulator_cations": 0.0, "bonds_along_the_face": 0.0, "share_with_under_four_bonds": 0.0}, "largest_force_left_ev_angstrom": 0.223, "quench_ps": 14.1, "structure_from_learned_potential": {"lattice_angstrom": [[10.99, 0.0, 0.0], [0.0, 10.99, 0.0], [0.0, 0.0, 32.333]], "sites_fractional": [["Si", 0.0299, 0.0248, 0.4273], ["Si", 0.2306, 0.231, 0.4237], ["Si", 0.0174, 0.5203, 0.4248], ["Si", 0.2224, 0.7271, 0.4274], ["Si", 0.5201, 0.0197, 0.4264], ["Si", 0.7253, 0.225, 0.4297], ["Si", 0.5153, 0.526, 0.4255], ["Si", 0.7233, 0.7285, 0.4248], ["Ge", 0.1193, 0.3726, 0.3831], ["Si", 0.3777, 0.126, 0.3838], ["Ge", 0.1222, 0.8733, 0.3843], ["Si", 0.3723, 0.6306, 0.3843], ["Ge", 0.6212, 0.3718, 0.3863], ["Si", 0.8768, 0.1276, 0.387], ["Ge", 0.6206, 0.8742, 0.3834], ["Si", 0.8741, 0.628, 0.3838], ["Si", 0.9949, 0.2484, 0.3406], ["Ge", 0.2526, 0.9986, 0.3407], ["Si", 0.9968, 0.7508, 0.3404], ["Ge", 0.2512, 0.4996, 0.3408], ["Si", 0.4985, 0.2508, 0.3407], ["Ge", 0.7538, 0.0006, 0.3416], ["Si", 0.4962, 0.7504, 0.3402], ["Ge", 0.7504, 0.4976, 0.3413], ["Si", 0.1236, 0.1264, 0.2974], ["Si", 0.3764, 0.3736, 0.2974], ["Si", 0.1236, 0.6264, 0.2974], ["Si", 0.3764, 0.8736, 0.2974], ["Si", 0.6236, 0.1264, 0.2974], ["Si", 0.8764, 0.3736, 0.2974], ["Si", 0.6236, 0.6264, 0.2974], ["Si", 0.8764, 0.8736, 0.2974], ["Si", 0.9986, 0.0014, 0.2559], ["Si", 0.2514, 0.2486, 0.2559], ["Si", 0.9986, 0.5014, 0.2559], ["Si", 0.2514, 0.7486, 0.2559], ["Si", 0.4986, 0.0014, 0.2559], ["Si", 0.7514, 0.2486, 0.2559], ["Si", 0.4986, 0.5014, 0.2559], ["Si", 0.7514, 0.7486, 0.2559], ["Ge", 0.1236, 0.3736, 0.2134], ["Si", 0.3764, 0.1264, 0.2134], ["Ge", 0.1236, 0.8736, 0.2134], ["Si", 0.3764, 0.6264, 0.2134], ["Ge", 0.6236, 0.3736, 0.2134], ["Si", 0.8764, 0.1264, 0.2134], ["Ge", 0.6236, 0.8736, 0.2134], ["Si", 0.8764, 0.6264, 0.2134], ["Si", 0.9986, 0.2486, 0.17], ["Ge", 0.2514, 0.0014, 0.17], ["Si", 0.9986, 0.7486, 0.17], ["Ge", 0.2514, 0.5014, 0.17], ["Si", 0.4986, 0.2486, 0.17], ["Ge", 0.7514, 0.0014, 0.17], ["Si", 0.4986, 0.7486, 0.17], ["Ge", 0.7514, 0.5014, 0.17], ["Si", 0.1236, 0.1264, 0.1275], ["Si", 0.3764, 0.3736, 0.1275], ["Si", 0.1236, 0.6264, 0.1275], ["Si", 0.3764, 0.8736, 0.1275], ["Si", 0.6236, 0.1264, 0.1275], ["Si", 0.8764, 0.3736, 0.1275], ["Si", 0.6236, 0.6264, 0.1275], ["Si", 0.8764, 0.8736, 0.1275], ["Si", 0.004, 0.9988, 0.0856], ["Si", 0.2576, 0.2417, 0.085], ["Si", 0.9982, 0.508, 0.0842], ["Si", 0.2502, 0.7455, 0.0867], ["Si", 0.5054, 0.9996, 0.0843], ["Si", 0.7513, 0.2494, 0.087], ["Si", 0.4987, 0.5034, 0.0861], ["Si", 0.7535, 0.7467, 0.0847], ["Ge", 0.1213, 0.3666, 0.0468], ["Si", 0.3964, 0.1313, 0.0395], ["Ge", 0.1259, 0.8642, 0.0429], ["Si", 0.3747, 0.6276, 0.0439], ["Ge", 0.627, 0.3773, 0.0456], ["Si", 0.8816, 0.1311, 0.0463], ["Ge", 0.6269, 0.8664, 0.0414], ["Si", 0.8863, 0.6445, 0.038], ["Si", 0.9777, 0.272, 0.0021], ["Ge", 0.2771, 0.9777, 0.0051], ["Si", 0.9861, 0.7918, 0.9898], ["Ge", 0.2673, 0.4716, 0.0049], ["Si", 0.5025, 0.2828, 0.9953], ["Ge", 0.7758, 0.9914, 0.0037], ["Si", 0.4764, 0.7631, 1.0], ["Ge", 0.7716, 0.4892, 0.0031], ["O", 0.565, 0.5604, 0.6096], ["O", 0.7415, 0.8252, 0.947], ["Ta", 0.8345, 0.8156, 0.6103], ["Zr", 0.2714, 0.4277, 0.6498], ["Zr", 0.9294, 0.9987, 0.8332], ["O", 0.1842, 0.9313, 0.7777], ["O", 0.3169, 0.8187, 0.7091], ["O", 0.4736, 0.021, 0.6664], ["O", 0.8372, 0.7036, 0.8831], ["O", 0.2172, 0.7065, 0.5676], ["O", 0.0042, 0.1452, 0.7006], ["O", 0.2605, 0.0917, 0.6288], ["O", 0.2125, 0.0441, 0.7032], ["O", 0.6205, 0.6267, 0.4377], ["O", 0.7751, 0.7884, 0.4673], ["O", 0.7611, 0.5237, 0.797], ["O", 0.3507, 0.5822, 0.653], ["O", 0.893, 0.0352, 0.8957], ["O", 0.5701, 0.4971, 0.7502], ["O", 0.2235, 0.4101, 0.8681], ["O", 0.4139, 0.5565, 0.8226], ["O", 0.8767, 0.3719, 0.9884], ["O", 0.0246, 0.3341, 0.8374], ["O", 0.7699, 0.2797, 0.4737], ["O", 0.5951, 0.8235, 0.8851], ["Zr", 0.5954, 0.6009, 0.5476], ["Ta", 0.3612, 0.386, 0.5089], ["O", 0.0168, 0.1621, 0.6052], ["O", 0.6268, 0.7354, 0.8039], ["O", 0.3645, 0.2371, 0.5375], ["Zr", 0.9726, 0.5835, 0.657], ["O", 0.134, 0.1262, 0.4398], ["Zr", 0.238, 0.5527, 0.822], ["O", 0.1135, 0.67, 0.6828], ["O", 0.9881, 0.5037, 0.9105], ["O", 0.7847, 0.2861, 0.7448], ["O", 0.9818, 0.5965, 0.8322], ["O", 0.7132, 0.0667, 0.9605], ["Zr", 0.6499, 0.0797, 0.6597], ["O", 0.1726, 0.8843, 0.6398], ["O", 0.4967, 0.4393, 0.5467], ["Zr", 0.0941, 0.5779, 0.5535], ["Ta", 0.0064, 0.6552, 0.8881], ["O", 0.2439, 0.7213, 0.7951], ["Zr", 0.1137, 0.3748, 0.9151], ["O", 0.3285, 0.1575, 0.8356], ["O", 0.1443, 0.198, 0.8886], ["O", 0.2586, 0.3796, 0.7954], ["Zr", 0.5069, 0.1717, 0.8347], ["O", 0.0211, 0.7398, 0.9445], ["Zr", 0.5706, 0.4757, 0.8174], ["O", 0.1069, 0.3906, 0.6846], ["O", 0.5332, 0.3339, 0.8634], ["Zr", 0.8855, 0.2881, 0.5988], ["O", 0.4659, 0.9584, 0.468], ["Zr", 0.2223, 0.8575, 0.8359], ["O", 0.7297, 0.3422, 0.5702], ["Zr", 0.2347, 0.7102, 0.6282], ["O", 0.8696, 0.8962, 0.5603], ["Zr", 0.5667, 0.3659, 0.6067], ["O", 0.6815, 0.8958, 0.6368], ["Zr", 0.8656, 0.3449, 0.8102], ["O", 0.721, 0.519, 0.951], ["O", 0.3829, 0.3662, 0.9902], ["O", 0.7949, 0.2081, 0.6523], ["Zr", 0.8332, 0.7127, 0.8177], ["O", 0.92, 0.9387, 0.6461], ["O", 0.5266, 0.6842, 0.9621], ["O", 0.0376, 0.2309, 0.9577], ["O", 0.0688, 0.1107, 0.8113], ["O", 0.3832, 0.8682, 0.9848], ["Ta", 0.5752, 0.8783, 0.8295], ["O", 0.4022, 0.8853, 0.836], ["Zr", 0.72, 0.9698, 0.909], ["Zr", 0.7207, 0.5965, 0.7323], ["O", 0.9876, 0.9613, 0.4704], ["O", 0.8479, 0.7248, 0.6691], ["O", 0.8581, 0.5064, 0.7058], ["Zr", 0.5651, 0.7299, 0.6389], ["O", 0.9109, 0.0116, 0.7636], ["O", 0.5873, 0.3821, 0.6679], ["Zr", 0.9107, 0.8324, 0.5037], ["O", 0.8123, 0.1646, 0.8142], ["O", 0.0038, 0.6882, 0.5156], ["O", 0.2298, 0.4746, 0.5272], ["O", 0.983, 0.827, 0.8215], ["Zr", 0.0733, 0.0516, 0.6484], ["O", 0.1987, 0.0183, 0.9597], ["Zr", 0.9043, 0.3144, 0.6985], ["O", 0.3791, 0.3267, 0.615], ["Zr", 0.3823, 0.8609, 0.5104], ["O", 0.1843, 0.2082, 0.761], ["O", 0.9996, 0.3577, 0.7556], ["O", 0.9244, 0.9279, 0.9844], ["O", 0.7394, 0.5593, 0.5151], ["O", 0.5929, 0.171, 0.7134], ["O", 0.2616, 0.7857, 0.4714], ["O", 0.915, 0.4104, 0.6403], ["Ta", 0.3219, 0.9506, 0.6688], ["O", 0.9546, 0.6806, 0.602], ["Ta", 0.0892, 0.0566, 0.7509], ["O", 0.4573, 0.4806, 0.4691], ["O", 0.1252, 0.6173, 0.4374], ["O", 0.7387, 0.9966, 0.7108], ["Ta", 0.1807, 0.248, 0.8283], ["O", 0.7631, 0.906, 0.8358], ["O", 0.9659, 0.4082, 0.5542], ["O", 0.5816, 0.0303, 0.7936], ["Zr", 0.8717, 0.8727, 0.7092], ["O", 0.625, 0.1184, 0.4402], ["O", 0.4003, 0.8125, 0.6321], ["Zr", 0.1763, 0.7559, 0.7378], ["O", 0.6217, 0.5469, 0.8766], ["O", 0.6112, 0.6903, 0.6945], ["O", 0.1365, 0.5304, 0.6167], ["Ta", 0.1668, 0.3831, 0.7412], ["Zr", 0.7217, 0.1152, 0.7603], ["O", 0.2897, 0.3021, 0.4626], ["O", 0.1104, 0.957, 0.8732], ["O", 0.5892, 0.057, 0.874], ["Zr", 0.8362, 0.4145, 0.509], ["Zr", 0.6601, 0.3856, 0.9067], ["O", 0.8288, 0.7409, 0.753], ["O", 0.0494, 0.8873, 0.7185], ["O", 0.492, 0.7331, 0.5287], ["O", 0.1755, 0.6923, 0.8703], ["O", 0.1701, 0.5515, 0.7553], ["O", 0.1966, 0.4753, 0.9562], ["Zr", 0.0705, 0.0626, 0.9217], ["O", 0.9564, 0.4661, 0.4663], ["O", 0.371, 0.9793, 0.5557], ["Zr", 0.3887, 0.1331, 0.587], ["O", 0.5636, 0.1686, 0.6076], ["O", 0.3334, 0.3656, 0.7092], ["O", 0.7877, 0.352, 0.8674], ["Zr", 0.5182, 0.3388, 0.7222], ["Zr", 0.6637, 0.6839, 0.921], ["O", 0.5586, 0.2896, 0.7868], ["O", 0.5783, 0.2829, 0.9527], ["O", 0.6988, 0.7233, 0.5884]]}, "structure_after_r2scan": {"lattice_angstrom": [[10.99, 0.0, 0.0], [0.0, 10.99, 0.0], [0.0, 0.0, 32.333]], "sites_fractional": [["Si", 0.0293, 0.0226, 0.426], ["Si", 0.2306, 0.2276, 0.422], ["Si", 0.0161, 0.5216, 0.4227], ["Si", 0.2218, 0.7265, 0.426], ["Si", 0.5186, 0.0198, 0.4243], ["Si", 0.7239, 0.224, 0.4276], ["Si", 0.5146, 0.5228, 0.425], ["Si", 0.7229, 0.7262, 0.4233], ["Ge", 0.119, 0.3718, 0.3828], ["Si", 0.377, 0.1253, 0.3826], ["Ge", 0.1219, 0.8727, 0.3834], ["Si", 0.3723, 0.629, 0.3844], ["Ge", 0.6198, 0.3711, 0.3855], ["Si", 0.8769, 0.1269, 0.3868], ["Ge", 0.62, 0.8732, 0.3828], ["Si", 0.8736, 0.6284, 0.3826], ["Si", 0.9947, 0.2476, 0.3401], ["Ge", 0.2521, 0.9984, 0.3397], ["Si", 0.9967, 0.7506, 0.3394], ["Ge", 0.2511, 0.4996, 0.3404], ["Si", 0.498, 0.2501, 0.3398], ["Ge", 0.7538, 0.0008, 0.341], ["Si", 0.4954, 0.7489, 0.3398], ["Ge", 0.7497, 0.4974, 0.3405], ["Si", 0.1236, 0.1264, 0.2974], ["Si", 0.3764, 0.3736, 0.2974], ["Si", 0.1236, 0.6264, 0.2974], ["Si", 0.3764, 0.8736, 0.2974], ["Si", 0.6236, 0.1264, 0.2974], ["Si", 0.8764, 0.3736, 0.2974], ["Si", 0.6236, 0.6264, 0.2974], ["Si", 0.8764, 0.8736, 0.2974], ["Si", 0.9986, 0.0014, 0.2559], ["Si", 0.2514, 0.2486, 0.2559], ["Si", 0.9986, 0.5014, 0.2559], ["Si", 0.2514, 0.7486, 0.2559], ["Si", 0.4986, 0.0014, 0.2559], ["Si", 0.7514, 0.2486, 0.2559], ["Si", 0.4986, 0.5014, 0.2559], ["Si", 0.7514, 0.7486, 0.2559], ["Ge", 0.1236, 0.3736, 0.2134], ["Si", 0.3764, 0.1264, 0.2134], ["Ge", 0.1236, 0.8736, 0.2134], ["Si", 0.3764, 0.6264, 0.2134], ["Ge", 0.6236, 0.3736, 0.2134], ["Si", 0.8764, 0.1264, 0.2134], ["Ge", 0.6236, 0.8736, 0.2134], ["Si", 0.8764, 0.6264, 0.2134], ["Si", 0.9986, 0.2486, 0.17], ["Ge", 0.2514, 0.0014, 0.17], ["Si", 0.9986, 0.7486, 0.17], ["Ge", 0.2514, 0.5014, 0.17], ["Si", 0.4986, 0.2486, 0.17], ["Ge", 0.7514, 0.0014, 0.17], ["Si", 0.4986, 0.7486, 0.17], ["Ge", 0.7514, 0.5014, 0.17], ["Si", 0.1236, 0.1264, 0.1275], ["Si", 0.3764, 0.3736, 0.1275], ["Si", 0.1236, 0.6264, 0.1275], ["Si", 0.3764, 0.8736, 0.1275], ["Si", 0.6236, 0.1264, 0.1275], ["Si", 0.8764, 0.3736, 0.1275], ["Si", 0.6236, 0.6264, 0.1275], ["Si", 0.8764, 0.8736, 0.1275], ["Si", 0.0034, 0.9982, 0.0861], ["Si", 0.2573, 0.2428, 0.085], ["Si", 0.9979, 0.5078, 0.0843], ["Si", 0.249, 0.7457, 0.0869], ["Si", 0.5041, 0.0023, 0.0839], ["Si", 0.7484, 0.2511, 0.0869], ["Si", 0.4986, 0.5024, 0.0856], ["Si", 0.7505, 0.7483, 0.0852], ["Ge", 0.1214, 0.3674, 0.0466], ["Si", 0.3939, 0.1334, 0.0383], ["Ge", 0.1264, 0.8668, 0.0429], ["Si", 0.3726, 0.6276, 0.0439], ["Ge", 0.624, 0.3757, 0.0433], ["Si", 0.8782, 0.1295, 0.0473], ["Ge", 0.6254, 0.8682, 0.0412], ["Si", 0.8799, 0.6441, 0.0385], ["Si", 0.9728, 0.2705, 0.0049], ["Ge", 0.2757, 0.9804, 0.0045], ["Si", 0.9811, 0.7915, 0.9932], ["Ge", 0.2652, 0.4737, 0.004], ["Si", 0.4969, 0.2841, 0.993], ["Ge", 0.7752, 0.9925, 0.0033], ["Si", 0.4725, 0.7659, 0.001], ["Ge", 0.7687, 0.4882, 0.0019], ["O", 0.5581, 0.5638, 0.6094], ["O", 0.7414, 0.8277, 0.9455], ["Ta", 0.8302, 0.8079, 0.6087], ["Zr", 0.2501, 0.4136, 0.6489], ["Zr", 0.8917, 0.0023, 0.8267], ["O", 0.1883, 0.9224, 0.7709], ["O", 0.3048, 0.8155, 0.7049], ["O", 0.4492, 0.0212, 0.648], ["O", 0.8349, 0.697, 0.882], ["O", 0.2087, 0.6923, 0.5671], ["O", 0.9917, 0.1425, 0.6967], ["O", 0.2345, 0.0912, 0.6247], ["O", 0.199, 0.0377, 0.7], ["O", 0.6208, 0.6235, 0.4359], ["O", 0.7741, 0.787, 0.4659], ["O", 0.758, 0.5291, 0.7957], ["O", 0.3331, 0.5644, 0.6526], ["O", 0.8749, 0.0308, 0.8901], ["O", 0.554, 0.4845, 0.7546], ["O", 0.1817, 0.3925, 0.8672], ["O", 0.3682, 0.556, 0.8269], ["O", 0.8786, 0.3743, 0.9888], ["O", 0.9907, 0.2942, 0.8275], ["O", 0.7654, 0.2795, 0.4721], ["O", 0.5846, 0.8213, 0.887], ["Zr", 0.5898, 0.6028, 0.546], ["Ta", 0.3589, 0.3795, 0.5082], ["O", 0.9926, 0.1571, 0.6009], ["O", 0.5775, 0.7146, 0.8075], ["O", 0.3734, 0.2344, 0.5376], ["Zr", 0.9604, 0.5751, 0.6564], ["O", 0.1345, 0.123, 0.4385], ["Zr", 0.1861, 0.5492, 0.8224], ["O", 0.1035, 0.6636, 0.6803], ["O", 0.9753, 0.4907, 0.911], ["O", 0.7529, 0.2832, 0.7406], ["O", 0.9857, 0.5914, 0.8322], ["O", 0.7078, 0.0659, 0.9601], ["Zr", 0.6348, 0.0755, 0.6537], ["O", 0.1623, 0.878, 0.6352], ["O", 0.4815, 0.4476, 0.5484], ["Zr", 0.0871, 0.5648, 0.5513], ["Ta", 0.9998, 0.6486, 0.8945], ["O", 0.2061, 0.7169, 0.7962], ["Zr", 0.0995, 0.3622, 0.9207], ["O", 0.3136, 0.1578, 0.8346], ["O", 0.1172, 0.1848, 0.8893], ["O", 0.2211, 0.3756, 0.7963], ["Zr", 0.4907, 0.1714, 0.8328], ["O", 0.0112, 0.725, 0.9491], ["Zr", 0.5358, 0.5282, 0.8197], ["O", 0.0846, 0.3909, 0.6838], ["O", 0.5282, 0.3429, 0.8534], ["Zr", 0.8662, 0.288, 0.5955], ["O", 0.4637, 0.9605, 0.4663], ["Zr", 0.1855, 0.8642, 0.8341], ["O", 0.7123, 0.3535, 0.5694], ["Zr", 0.2249, 0.6967, 0.6273], ["O", 0.8716, 0.8878, 0.5593], ["Zr", 0.5511, 0.3707, 0.606], ["O", 0.6706, 0.8911, 0.635], ["Zr", 0.8328, 0.3369, 0.8053], ["O", 0.7177, 0.5137, 0.9488], ["O", 0.3806, 0.3719, 0.9863], ["O", 0.7775, 0.2026, 0.6493], ["Zr", 0.8409, 0.7053, 0.8168], ["O", 0.9053, 0.9357, 0.6451], ["O", 0.5267, 0.6846, 0.9639], ["O", 0.0267, 0.2212, 0.9605], ["O", 0.0744, 0.0648, 0.8157], ["O", 0.3819, 0.8707, 0.9835], ["Ta", 0.5448, 0.8698, 0.8318], ["O", 0.3755, 0.8748, 0.8372], ["Zr", 0.7063, 0.9714, 0.9087], ["Zr", 0.7056, 0.5863, 0.7327], ["O", 0.9889, 0.9563, 0.4692], ["O", 0.8387, 0.722, 0.6676], ["O", 0.8397, 0.5029, 0.7033], ["Zr", 0.5593, 0.7284, 0.6386], ["O", 0.9075, 0.0104, 0.7602], ["O", 0.5709, 0.3892, 0.6684], ["Zr", 0.9109, 0.8268, 0.5021], ["O", 0.7727, 0.1536, 0.8086], ["O", 0.997, 0.6782, 0.5145], ["O", 0.2208, 0.4611, 0.5255], ["O", 0.9785, 0.8332, 0.8184], ["Zr", 0.0545, 0.0528, 0.6445], ["O", 0.1931, 0.0245, 0.9605], ["Zr", 0.8821, 0.3062, 0.696], ["O", 0.3671, 0.3168, 0.6158], ["Zr", 0.3796, 0.8636, 0.5084], ["O", 0.1495, 0.2016, 0.7624], ["O", 0.9704, 0.3561, 0.7522], ["O", 0.9263, 0.9296, 0.9813], ["O", 0.73, 0.5611, 0.512], ["O", 0.5599, 0.1635, 0.7032], ["O", 0.2589, 0.7865, 0.4702], ["O", 0.8984, 0.4039, 0.6385], ["Ta", 0.3023, 0.9442, 0.6636], ["O", 0.9461, 0.673, 0.6012], ["Ta", 0.081, 0.043, 0.7494], ["O", 0.4607, 0.4745, 0.4691], ["O", 0.1234, 0.6178, 0.4363], ["O", 0.7186, 0.9963, 0.7092], ["Ta", 0.1553, 0.2345, 0.8308], ["O", 0.7474, 0.8852, 0.8303], ["O", 0.9531, 0.4053, 0.5522], ["O", 0.5552, 0.0078, 0.7926], ["Zr", 0.8528, 0.87, 0.7082], ["O", 0.6232, 0.1182, 0.4382], ["O", 0.3891, 0.7965, 0.6307], ["Zr", 0.1663, 0.7499, 0.7358], ["O", 0.6058, 0.555, 0.8781], ["O", 0.5995, 0.6836, 0.6949], ["O", 0.1223, 0.5186, 0.6149], ["Ta", 0.1406, 0.3778, 0.7412], ["Zr", 0.6676, 0.1146, 0.7555], ["O", 0.2924, 0.295, 0.4614], ["O", 0.1058, 0.9216, 0.886], ["O", 0.5729, 0.0487, 0.8707], ["Zr", 0.8294, 0.4183, 0.5053], ["Zr", 0.6451, 0.3862, 0.9027], ["O", 0.8055, 0.739, 0.7526], ["O", 0.0331, 0.8731, 0.717], ["O", 0.4902, 0.736, 0.5265], ["O", 0.1581, 0.6836, 0.8731], ["O", 0.1437, 0.5469, 0.7538], ["O", 0.1896, 0.4753, 0.9552], ["Zr", 0.0527, 0.0445, 0.9249], ["O", 0.9522, 0.467, 0.464], ["O", 0.3627, 0.9784, 0.5547], ["Zr", 0.3826, 0.1269, 0.5888], ["O", 0.5619, 0.1758, 0.6039], ["O", 0.3084, 0.3574, 0.7099], ["O", 0.775, 0.3472, 0.8651], ["Zr", 0.4952, 0.3358, 0.7201], ["Zr", 0.6612, 0.6834, 0.9234], ["O", 0.53, 0.2396, 0.7761], ["O", 0.5666, 0.2809, 0.9485], ["O", 0.6936, 0.7214, 0.5863]]}, "definitions": "The barrier for holes is the channel's valence edge less the insulator's, and that for electrons is the insulator's conduction edge less the channel's. By our own rule, the glass's valence edge passes over one filled level for every 20 anions, which in oxides usually puts it 0.2 to 0.7 eV under the highest, and with nitrogen can put it further. Its conduction edge passes over up to as many empty levels that are spread over fewer than ten atoms.", "notes_on_the_results": {"why_null": "On silicon, melts by this potential put the conduction edges of Al₂O₃, AlN and ZrO₂ 0.9 to 1.7 eV below those from internal photoemission. Si₃Ge wasn't compared, but its faces are mostly silicon, so its barriers are left null too where the cations are mostly Al or mostly Zr."}, "run_times": ["r²SCAN and HSE06 on the channel's crystal in our DFT code (8 atoms): 120 s on 16 vCPUs (Intel Xeon).", "melt, quench and vibrations of the glass with PET-MAD, 6 runs (93 atoms): 1,764 to 1,951 s each on 4 vCPUs (AMD EPYC).", "r²SCAN relaxation of the glass in our DFT code, 6 runs (93 atoms): 109 to 373 s each on 16 vCPUs (AMD EPYC, Intel Xeon).", "levels of the glass in our DFT code, once with HSE06 and twice with dielectric-dependent PBE0, 6 runs (93 atoms): 173 to 375 s each on 16 vCPUs (AMD EPYC).", "melt and quench of the insulator on the channel with PET-MAD, 10 runs (228 atoms): 988 to 1,588 s each on 16 vCPUs (AMD EPYC, Intel Xeon).", "r²SCAN relaxation of the stack in our DFT code, 10 runs (228 atoms): 151 to 380 s each on 16 vCPUs (AMD EPYC, Intel Xeon)."]}